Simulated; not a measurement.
{"material": "amorphous SiO₂/largely crystalline HfO₂ with an oxide layer of 75% Ge and 25% Dy", "family": "dipole layers between amorphous silica and largely crystalline hafnia", "design": {"dopant": "Dy", "codopant": "Ge", "share": 75}, "added_cations_1e14_per_cm2": {"Dy": 1.81, "Ge": 5.44}, "method": "Learned potentials made this structure. NEP89 quenched the two films, and PET-MAD relaxed them, and then, with every mass set to 25 u, melted the middle of the stack at 5000 K, held it at 3200 K for 4.5 ps, cooled it to 1400 K in 9 ps and then to 100 K, and relaxed it. r²SCAN in our DFT code at 500 eV (PAW, Γ point, dipole correction) then relaxed it for up to 12 steps, towards 0.12 eV/Å. Atoms tagged 0 stayed where the potentials put them, and those tagged 2 moved as one body. The undoped stacks' and crystalline oxides' values were calculated beforehand in our DFT code, with the same PAW files. A threshold shift is the vacuum step of a blank, which is the same stack with a layer of HfO₂, less this stack's. The learned potential is poor for open 4f shells, so it melted Y in place of Dy, and only the DFT relaxation tells the two apart. There Dy is trivalent, with its 4f electrons held in the core, so their levels are left out of the gap.", "check_against_measurements": "This method missed its check: for six elements, differences between mean shifts were 0.32 V off, where 0.25 was allowed and predicting no change gives 0.44. That supports a large change's direction, and not its size. The other quantities are unchecked. Measured with Dy alone, in other stacks: about −0.25 V from a 1 nm cap, of which an unknown share reached the interface (Van Elshocht et al., Journal of Vacuum Science and Technology B 27, 209, 2009). No measured shift was compared for Ge.", "limits": "There is no silicon channel, gate metal or fixed charge, and the layer was put at the interface by hand. The potentials have no explicit long-range electrostatics. PET-MAD's energies favour large dipoles more than r²SCAN's do, so it probably exaggerates differences between layers. The slab's free faces can set its gap. The melt's height is fixed by an assumed volume for each oxide, which the added thickness mostly repeats.", "note": "This is one small glass. Its step scatters from glass to glass by 0.6 to 1.2 V, depending on the layer, so only the mean of many is a prediction. A state's shares are as our DFT code divides it among the atoms, and another division would give other shares.", "caution": "Some of these results are doubtful; see the notes after them.", "zero_of_the_shifts": "The blank only adds HfO₂ to HfO₂, which should shift nothing, yet its vacuum step lies 0.26 ± 0.05 V from that of the stack with no layer, for an unknown cause. So the zero of these shifts is unsure by about that much, and those from the blank were mostly more negative than the measured ones. This layer's mean shift is negative from the blank and positive from the stack with no layer, so the calculation doesn't show which way it moves a threshold.", "threshold_shift_of_all_cells_V": {"mean": -0.14, "standard_error": 0.072, "cells": 127, "mean_from_the_stack_with_no_layer": 0.128}, "r2SCAN": {"vacuum_step_hafnia_less_silica_eV": -1.651, "slab_gap_eV": 3.827, "highest_filled_state_shares": {"O": 0.96, "Si": 0.03, "Hf": 0.0, "Ge": 0.01, "Dy": 0.0}, "lowest_empty_state_shares": {"O": 0.41, "Si": 0.0, "Hf": 0.55, "Ge": 0.04, "Dy": 0.0}, "threshold_shift_V": 0.685, "largest_force_left_eV_per_angstrom": 2.516, "dopants": {"Dy": {"effective_coordination_number": 4.24, "oxygen_bond_angstrom": 2.198, "share_of_its_oxygens_on_Si": 0.22, "share_of_its_oxygens_on_Hf": 0.67}, "Ge": {"effective_coordination_number": 4.32, "oxygen_bond_angstrom": 1.789, "share_of_its_oxygens_on_Si": 0.35, "share_of_its_oxygens_on_Hf": 0.62}}, "Si_O_Si_bridges": 42, "oxygens_on_one_Si": 13, "O_O_bonds": 0}, "HSE06_on_that_structure": {"vacuum_step_hafnia_less_silica_eV": -1.769, "slab_gap_eV": 4.985}, "structure_from_the_learned_potentials": {"cell_angstrom": [10.5, 10.5, 29.0], "elements": "O Si Si Si O O O Si O O O O O O O Si O O Si Si O O Si O O Si O O Si O Si O Si O Si O O O Si O O O O O Si Si O O O Si O O O O Si O O Si O O O O O Si O Si O Si Si Si O O O O Hf O O O Hf Hf O Hf O Hf Hf O O Hf O O O O Hf O O O O Hf Hf O O O Hf O O Hf O O O O Hf O Hf Hf O O Hf Hf Hf O O O O O O O O O Hf O O Hf Hf Hf Hf O O O O Hf O O O O Ge Ge O O O O O O Dy O O O Ge O O O Ge O O Dy O Ge Ge", "tags": "00010101100101010011101101110001011110000001000010010101011110101100010112121211111222221212111212222222112122211212121121221211112122121122211111111111111111111111111", "positions_angstrom": [[7.743, 0.365, 5.55], [9.655, 6.299, 8.168], [7.18, 1.645, 6.425], [8.893, 6.752, 11.241], [1.966, 5.513, 5.752], [2.849, 3.892, 9.704], [10.245, 7.582, 7.383], [1.954, 9.397, 10.317], [0.572, 10.307, 10.583], [6.762, 8.245, 5.355], [7.498, 1.3, 8.003], [2.061, 7.818, 10.808], [8.402, 5.485, 7.518], [5.182, 0.403, 12.279], [0.429, 5.288, 8.09], [6.673, 0.382, 11.582], [3.124, 0.401, 6.776], [3.268, 7.054, 7.514], [2.285, 6.69, 11.997], [2.367, 3.479, 11.173], [7.26, 6.693, 11.154], [9.973, 4.476, 5.798], [3.989, 6.747, 14.395], [5.297, 5.808, 14.574], [5.882, 6.712, 7.342], [9.242, 4.266, 13.335], [9.228, 8.252, 11.782], [6.988, 10.085, 10.158], [1.796, 0.036, 7.646], [5.55, 1.588, 6.225], [4.544, 6.226, 8.1], [1.134, 7.121, 13.061], [3.195, 3.532, 8.192], [9.41, 6.687, 9.699], [8.23, 2.826, 10.763], [7.783, 5.165, 13.799], [9.01, 3.24, 12.094], [1.057, 1.199, 8.54], [6.973, 10.341, 8.552], [4.412, 6.795, 5.216], [4.245, 4.676, 7.718], [9.366, 8.758, 5.364], [4.045, 2.17, 8.301], [3.355, 2.417, 11.979], [7.913, 9.271, 5.944], [8.308, 4.665, 6.12], [7.144, 5.593, 5.317], [2.264, 9.379, 8.691], [1.059, 2.526, 10.937], [2.872, 6.86, 5.936], [5.365, 10.351, 8.194], [5.012, 6.113, 9.679], [7.734, 9.245, 7.593], [2.19, 5.028, 11.786], [6.051, 6.814, 5.731], [9.312, 1.886, 9.936], [7.751, 3.126, 6.094], [8.877, 9.148, 13.067], [3.692, 6.965, 12.795], [3.055, 10.313, 11.083], [8.85, 3.062, 14.522], [1.903, 3.441, 7.18], [9.518, 5.636, 12.202], [0.908, 4.65, 6.657], [0.197, 4.583, 14.123], [3.564, 0.79, 12.285], [0.64, 10.018, 6.675], [0.274, 8.526, 6.184], [4.538, 0.976, 7.343], [0.362, 1.362, 10.019], [1.712, 7.989, 5.546], [7.721, 10.279, 12.695], [5.593, 9.012, 17.842], [2.188, 5.887, 21.963], [9.674, 9.556, 19.648], [10.161, 2.392, 21.756], [3.695, 0.952, 19.268], [2.189, 9.387, 21.966], [10.014, 2.425, 19.484], [4.702, 5.764, 19.662], [10.206, 9.761, 13.785], [7.483, 4.29, 18.202], [1.947, 8.706, 16.088], [3.654, 9.386, 23.363], [6.319, 0.643, 22.261], [7.434, 2.394, 21.964], [4.906, 5.892, 21.779], [6.319, 7.641, 22.262], [8.046, 8.262, 14.179], [4.949, 0.64, 23.736], [4.466, 8.097, 15.169], [7.765, 4.143, 23.78], [8.361, 6.537, 15.369], [9.079, 2.854, 17.559], [1.009, 0.492, 19.953], [7.431, 9.393, 21.966], [5.948, 6.007, 18.132], [3.654, 2.386, 23.363], [8.911, 2.391, 23.344], [10.203, 7.642, 23.711], [7.763, 0.644, 23.779], [10.16, 5.89, 21.756], [3.653, 5.886, 23.361], [4.906, 9.392, 21.78], [0.556, 7.618, 19.996], [3.871, 9.355, 16.605], [2.506, 7.636, 23.78], [8.272, 6.237, 18.868], [2.506, 4.136, 23.779], [4.95, 7.638, 23.737], [1.074, 0.636, 22.244], [5.016, 0.237, 15.797], [2.174, 4.369, 18.273], [1.074, 4.136, 22.242], [1.261, 2.422, 18.338], [2.506, 0.636, 23.784], [5.101, 2.436, 19.652], [8.911, 5.89, 23.344], [1.212, 10.354, 14.931], [0.864, 4.209, 20.11], [10.205, 4.138, 23.712], [0.167, 9.265, 17.975], [10.202, 0.641, 23.712], [4.95, 4.14, 23.738], [3.664, 3.922, 19.6], [4.907, 2.393, 21.78], [6.011, 0.62, 20.14], [3.045, 6.304, 18.676], [4.832, 9.547, 19.645], [3.152, 3.723, 16.782], [2.189, 2.385, 21.966], [10.029, 5.766, 19.688], [1.074, 7.637, 22.242], [8.91, 9.391, 23.344], [1.464, 7.778, 17.982], [7.433, 5.892, 21.965], [0.286, 1.347, 15.698], [6.153, 4.193, 20.129], [7.764, 7.641, 23.778], [6.319, 4.142, 22.262], [10.159, 9.391, 21.756], [8.836, 4.019, 19.757], [5.968, 2.841, 17.88], [10.302, 6.85, 15.553], [6.088, 4.532, 13.664], [9.187, 2.09, 15.906], [5.706, 3.06, 14.409], [7.877, 5.019, 16.466], [7.548, 7.801, 16.69], [2.717, 0.428, 13.67], [2.633, 6.072, 15.081], [8.913, 0.85, 19.689], [6.909, 9.661, 15.591], [2.624, 0.578, 16.846], [8.071, 0.766, 15.998], [7.517, 4.118, 10.002], [6.328, 5.339, 10.605], [7.955, 8.741, 19.248], [5.571, 4.578, 11.988], [6.976, 1.913, 11.212], [2.074, 0.849, 18.525], [3.056, 9.02, 18.608], [5.694, 7.655, 20.083], [4.649, 2.386, 16.077], [0.64, 5.83, 17.973], [0.964, 6.112, 14.471], [7.02, 7.514, 18.392]]}, "structure_after_r2SCAN": {"cell_angstrom": [10.5, 10.5, 29.0], "elements": "O Si Si Si O O O Si O O O O O O O Si O O Si Si O O Si O O Si O O Si O Si O Si O Si O O O Si O O O O O Si Si O O O Si O O O O Si O O Si O O O O O Si O Si O Si Si Si O O O O Hf O O O Hf Hf O Hf O Hf Hf O O Hf O O O O Hf O O O O Hf Hf O O O Hf O O Hf O O O O Hf O Hf Hf O O Hf Hf Hf O O O O O O O O O Hf O O Hf Hf Hf Hf O O O O Hf O O O O Ge Ge O O O O O O Dy O O O Ge O O O Ge O O Dy O Ge Ge", "tags": "00010101100101010011101101110001011110000001000010010101011110101100010112121211111222221212111212222222112122211212121121221211112122121122211111111111111111111111111", "positions_angstrom": [[7.743, 0.365, 5.55], [9.655, 6.299, 8.168], [7.18, 1.645, 6.425], [8.781, 6.906, 11.135], [1.966, 5.513, 5.752], [2.802, 3.948, 9.678], [10.245, 7.582, 7.383], [1.903, 9.414, 10.294], [0.518, 10.312, 10.547], [6.762, 8.245, 5.355], [7.498, 1.3, 8.003], [1.979, 7.832, 10.767], [8.402, 5.485, 7.518], [5.14, 0.503, 12.17], [0.429, 5.288, 8.09], [6.661, 0.473, 11.578], [3.124, 0.401, 6.776], [3.268, 7.054, 7.514], [2.137, 6.7, 11.95], [2.284, 3.522, 11.123], [7.168, 6.741, 11.016], [9.973, 4.476, 5.798], [3.867, 6.696, 14.326], [4.923, 5.506, 14.558], [5.882, 6.712, 7.342], [9.031, 4.518, 13.184], [9.102, 8.467, 11.49], [7.003, 10.191, 10.167], [1.796, 0.036, 7.646], [5.55, 1.588, 6.225], [4.544, 6.226, 8.1], [1.014, 7.279, 12.998], [3.195, 3.532, 8.192], [9.403, 6.68, 9.673], [8.245, 2.916, 10.679], [7.526, 5.239, 13.595], [9.152, 3.605, 11.809], [1.057, 1.199, 8.54], [6.973, 10.341, 8.552], [4.412, 6.795, 5.216], [4.245, 4.676, 7.718], [9.366, 8.758, 5.364], [4.045, 2.17, 8.301], [3.326, 2.502, 11.897], [7.913, 9.271, 5.944], [8.308, 4.665, 6.12], [7.144, 5.593, 5.317], [2.264, 9.379, 8.691], [1.028, 2.509, 10.909], [2.872, 6.86, 5.936], [5.365, 10.351, 8.194], [4.939, 6.157, 9.675], [7.734, 9.245, 7.593], [1.964, 5.04, 11.766], [6.051, 6.814, 5.731], [9.288, 1.911, 9.88], [7.751, 3.126, 6.094], [8.869, 9.202, 12.902], [3.554, 6.895, 12.736], [3.001, 10.349, 11.042], [8.821, 3.135, 14.156], [1.903, 3.441, 7.18], [9.408, 5.93, 12.222], [0.908, 4.65, 6.657], [-0.5, 5.32, 14.507], [3.536, 0.881, 12.178], [0.64, 10.018, 6.675], [0.274, 8.526, 6.184], [4.538, 0.976, 7.343], [0.324, 1.364, 9.986], [1.712, 7.989, 5.546], [7.567, 10.269, 12.766], [5.483, 9.064, 17.546], [1.889, 6.044, 21.588], [9.524, 9.744, 19.287], [9.862, 2.549, 21.382], [3.36, 1.029, 18.88], [1.89, 9.545, 21.591], [9.804, 2.52, 19.122], [4.414, 5.935, 19.262], [10.178, 9.858, 13.57], [7.18, 4.356, 17.901], [1.916, 8.792, 15.694], [3.355, 9.543, 22.989], [6.02, 0.8, 21.887], [7.135, 2.551, 21.59], [4.607, 6.049, 21.405], [6.02, 7.798, 21.887], [8.153, 8.161, 13.951], [4.65, 0.797, 23.362], [4.5, 8.046, 14.959], [7.465, 4.3, 23.406], [8.444, 6.531, 15.213], [8.826, 2.941, 17.212], [0.745, 0.728, 19.784], [7.132, 9.55, 21.592], [5.666, 6.154, 17.755], [3.355, 2.543, 22.989], [8.612, 2.548, 22.97], [9.904, 7.799, 23.336], [7.464, 0.801, 23.404], [9.86, 6.048, 21.382], [3.354, 6.043, 22.987], [4.607, 9.549, 21.406], [0.218, 7.77, 19.498], [3.81, 9.404, 16.268], [2.207, 7.793, 23.405], [7.956, 6.306, 18.562], [2.207, 4.294, 23.405], [4.65, 7.795, 23.362], [0.775, 0.794, 21.87], [4.96, 0.263, 15.484], [1.895, 4.396, 17.87], [0.775, 4.293, 21.867], [1.035, 2.399, 17.969], [2.207, 0.793, 23.41], [4.718, 2.558, 19.275], [8.612, 6.047, 22.969], [1.154, 10.535, 14.749], [0.597, 4.31, 19.743], [9.905, 4.295, 23.338], [0.497, 9.911, 17.755], [9.902, 0.798, 23.337], [4.65, 4.297, 23.363], [3.368, 4.1, 19.212], [4.608, 2.55, 21.406], [5.728, 0.794, 19.775], [2.748, 6.452, 18.234], [4.613, 9.706, 19.299], [2.856, 3.77, 16.372], [1.89, 2.542, 21.591], [9.749, 5.861, 19.306], [0.774, 7.794, 21.867], [8.611, 9.548, 22.97], [1.236, 7.857, 17.543], [7.134, 6.049, 21.59], [0.173, 1.549, 15.404], [5.839, 4.325, 19.749], [7.465, 7.798, 23.404], [6.02, 4.299, 21.888], [9.86, 9.548, 21.382], [8.581, 4.107, 19.392], [5.651, 2.918, 17.54], [10.328, 7.444, 15.759], [5.915, 4.453, 13.558], [9.04, 2.18, 15.588], [5.688, 2.887, 14.177], [7.616, 5.103, 16.185], [7.449, 7.866, 16.345], [2.708, 0.571, 13.564], [2.444, 6.235, 15.097], [8.655, 0.975, 19.321], [6.837, 9.701, 15.141], [2.518, 0.659, 16.433], [8.014, 0.789, 15.636], [7.383, 4.099, 9.894], [6.254, 5.344, 10.541], [7.9, 8.806, 18.8], [5.432, 4.605, 11.883], [7.104, 1.996, 11.365], [1.695, 0.68, 18.106], [2.905, 9.144, 18.226], [5.46, 7.796, 19.761], [4.378, 2.386, 15.76], [0.369, 5.854, 17.622], [0.811, 6.576, 14.561], [6.794, 7.64, 18.001]]}, "notes_on_the_results": {"known_limit": "Where our DFT code holds a lanthanide's 4f shell in the core, it uses pslibrary's PAW files with an added f projector. That projector was set by agreement with VASP, so a repeat in VASP isn't wholly independent. "}, "run_times": ["melt and quench of 2 cells with the learned potential PET-MAD, 64 runs (167 atoms): 2,056 to 4,812 s each on 4 vCPUs (AMD EPYC, Intel Xeon).", "r²SCAN relaxation in our DFT code, 127 runs (167 atoms): 103 to 2,742 s each on 16 vCPUs (AMD EPYC, Intel Xeon).", "HSE06 single point in our DFT code, 4 runs (167 atoms): 572 to 2,752 s each on 16 vCPUs (AMD EPYC, Intel Xeon)."]}